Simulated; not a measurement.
{"formula": "SmCoC2", "space_group": "Cc", "property": "Bader charges", "method": {"name": "r²SCAN, with Bader's analysis of the density", "program": "our DFT code", "known_error": "In our tests on ten compounds of lanthanides with 4f in the core, our DFT code's charge on the lanthanide was 0.03 to 0.08 e higher than VASP's, and no other element's differed by more."}, "notes": ["A Bader charge is not an oxidation state: in a salt it's usually smaller, and in an alloy it also counts how the atoms share the space.", "Our own script averages the atoms' charges, and gives any maximum of the density on a bond between two like atoms of a non-metal or metalloid to those atoms.", "Electrons between the atoms, as in an electride, count as an atom's unless the density has a maximum there.", "The remaining notes are on the crystal's structure and ground state.", "Sm is calculated as trivalent, with its 4f electrons held in the core, so their moment and levels are left out. Its PAW file is pslibrary's, regenerated with an added f projector that was set by agreement with VASP."], "caution": "The crystal's structure or ground state is in some doubt; see the notes after the results.", "values": {"mean_charges_e": {"Sm": 1.74, "Co": 0.15, "C": -0.95}, "mean_basin_volumes_Å3": {"Sm": 16.2, "Co": 12.5, "C": 10.6}}, "structure": {"cell": {"a": 5.275, "b": 5.281, "c": 7.324, "beta": 101.41}, "sites": [["Sm", "4a", 0, 0.0711, 0], ["Co", "4a", 0.0564, 0.4301, 0.6952], ["C", "4a", 0.3281, 0.1816, 0.7736], ["C", "4a", 0.4828, 0.0752, 0.9281]], "relaxed_in": "r²SCAN", "starting_structure": "a calculated one from the Materials Project"}, "ground_state": {"method": "r²SCAN", "program": "our DFT code", "energy_above_hull_meV_per_atom": 0, "magnetic_order_without_4f_moments": "antiferromagnetic", "kind_of_order_is_decided_in_this_method": false}, "notes_on_the_results": {"notes": ["The remaining notes are on the crystal's structure and ground state.", "The magnetic order is undecided, since the lowest states are too close to rank with confidence. Only some starts reach its moments, and DFT often gives such a metal moments that the real one lacks, so this one's may not be real."]}, "run_times": {"this_property": ["Our DFT code, r²SCAN single point with Bader charges (16 atoms, 490 k-points, spin-polarised): 76 s on 16 vCPUs (AMD EPYC)."]}}